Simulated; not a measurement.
{"formula": "Ca5ZnO6", "space_group": "C2/m", "property": "point defect", "of": {"defect": "interstitial O"}, "method": {"name": "HSE06 supercell at one k-point, with the atoms held where r²SCAN left them after a search in PBEsol, and corrected for its size", "program": "VASP 6.6.1, with our DFT code for the band gap and the permittivities, and pydefect 0.10.1 for the correction"}, "notes": ["Charges from +2 to −2 were calculated, in a supercell of 72 atoms whose images lie 10.0 Å apart. There, at one mean-value k-point, away from Γ, VASP relaxed 16 defect structures with PBEsol, and then, with r²SCAN, the best at each charge that the defect held. A relaxation stops, often at its first step in the second functional, once it is predicted to gain under 4 meV more in the first or 8 meV in the second, and that gain is counted. One that runs out of steps may have up to 50 meV left. The size correction (after Kumagai and Oba) uses a static permittivity of 27 to 72 by axis.", "Each charge's spin was chosen at a k-point that splits degenerate levels, and in PBEsol unless another came close there, so a higher one may be the true one. Only its likeliest places were calculated, so a lower one may have been missed. Only the nearest neighbours are listed, so longer bonds may be left out.", "The remaining notes are on the crystal's structure and ground state.", "The gap in r²SCAN is typically 20 to 30% too narrow, by our tests."], "caution": "Some of these results are doubtful; see the notes after them.", "values": {"host_band_gap_eV": 5.14, "stable_charges": [1, 0, -2], "further_charges_may_be_stable": true, "transition_levels": [{"charges": "+1/0", "above_valence_band_eV": 0.73, "below_conduction_band_eV": 4.41}, {"charges": "0/-2", "above_valence_band_eV": 3.22, "below_conduction_band_eV": 1.92}]}, "structure": {"cell": {"a": 5.769, "b": 10.009, "c": 5.758, "beta": 109.37}, "sites": [["Ca", "2a", 0, 0, 0], ["Ca", "4g", 0, 0.3361, 0], ["Ca", "4h", 0, 0.1672, 0.5], ["Zn", "2d", 0, 0.5, 0.5], ["O", "4i", 0.2589, 0, 0.7417], ["O", "8j", 0.2444, 0.3381, 0.7465]], "relaxed_in": "r²SCAN", "starting_structure": "a calculated one from the Alexandria database"}, "ground_state": {"method": "r²SCAN", "program": "our DFT code", "energy_above_hull_meV_per_atom": 58, "magnetic_order": "none"}, "notes_on_the_results": {"notes": ["VASP then ran HSE06 on four of the defect's structures and on the perfect cell, with the atoms held. Those are the states that were stable in r²SCAN or might become so, and the hybrid hasn't tested any other charge. The valence-band top is the perfect cell's highest level, moved by r²SCAN's step from its k-point to the true top, and the gap of 5.1 eV is HSE06's by our DFT code.", "As the Fermi level rises through the gap, the defect's charge goes from +1 to 0, then −2. (+1/0) lies 0.73 eV above the valence-band top and 4.41 eV below the conduction-band bottom. (0/−2) lies 3.22 eV above the valence-band top and 1.92 eV below the conduction-band bottom. It takes more than one electron at once, but there the charge −1 lies 0.09 eV higher, so near that a negative U isn't shown.", "Counting from the valence-band top, the study from r²SCAN's energies, in the same gap, has (+1/0) at 1.02 eV; (0/−1) at 3.05 eV; (−1/−2) at 3.21 eV.", "At a charge of −2, it has 4 Ca at 2.05 to 2.15 Å, and 2 O atoms have moved 0.5 to 0.7 Å away from it. At a charge of 0, it has 1 O at 1.49 Å. At a charge of +1, with one unpaired electron and 81% of the atoms' spin on three O, it has 1 O at 1.45 Å.", "At a charge of 0, HSE06 leaves a force of 1.2 eV/Å, net of any in the perfect cell, on an atom, so that state might gain up to some tenths of an eV by relaxing.", "HSE06 often makes so wide a gap too narrow, by a few tenths of an eV or, in the widest, by over 2 eV, so levels may lie further from one edge or both than is given, and one just inside the true gap may be missed."], "on_the_method": {"known_error": "This sort of defect wasn't checked systematically, but donors' levels deeper than 0.1 eV were 0.3 eV from measured ones on average, and anion vacancies' 0.5 eV."}}, "run_times": {"this_property": ["Our DFT code, r²SCAN single point (12 atoms, 4×4×4 k-mesh): 4 s on 4 vCPUs (AMD EPYC 9R45).", "Our DFT code, HSE06 single point with band energies (12 atoms, 36 k-points, bands at 4 k-points): 48 s on 16 vCPUs (AMD EPYC).", "Our DFT code, r²SCAN single point with band energies (12 atoms, 5×5×5 k-mesh, bands at 4 k-points): 12 s on 4 vCPUs (AMD EPYC).", "Our DFT code, r²SCAN DFPT Γ-point phonons, permittivity and Born charges with their ground state (12 atoms, 4×4×4 k-mesh, further k-points of its own for the field's response): 31 s on 16 vCPUs (AMD EPYC).", "pydefect, finite-size charge corrections, 18 runs: 2 to 3 s each on 4 vCPUs, summing to 44 s.", "Its runs, timed or not, include those on the perfect crystal, and the semilocal search for the defect's structures."]}}